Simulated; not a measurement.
{"formula": "CaIn2HfO6", "space_group": "R3", "property": "orbital make-up of the electronic states", "method": {"name": "r²SCAN, with Löwdin's projections of the states", "program": "our DFT code", "known_error": "In our tests on 61 crystals, our DFT code and VASP agreed within 0.05 eV on a centre and 1 point on a share nine times in ten, but another choice of orbitals often changes a share by 10 to 60% of itself, and typically moves a centre by 0.1 eV, or by 0.3 for an early metal's d and 0.7 for a metal's p."}, "notes": ["Our DFT code projects the states on free atoms' orbitals, made orthogonal by Löwdin's method, and our own script averages over energy, so counts and shares are approximate.", "A shell's centre is the mean energy of the middle 80% of its filled states, over all its element's atoms, and its marks are the means around their 10% and 90% points. Its count includes its share of the bonds, so a formally empty shell has one too.", "What a shell has below the lowest energy that is counted, as in the 2s bands of N, O and F, is left out, so its count can be short.", "Energies are from the valence-band top, and states are counted down to −12 eV, or −17 for In 5s. A shell may have gaps between its marks, so its centre is a mean and needn't be a level. Weight in a distant band can pull a mark far out, and the centre too.", "The shares of the highest filled and the lowest empty state are means over any states that are degenerate with them. Those within 0.3 eV can differ, since a flatter band nearby can outweigh that state.", "The empty d shell of Ca is projected on for the shares, and not for the counts.", "The d shell of Ca is wide enough to take in part of the neighbours' states, so its weight in the filled states can be too high.", "These states are calculated without spin–orbit coupling, which would split Hf 5d and In 5p.", "The remaining notes are on the crystal's structure and ground state.", "The gap in r²SCAN is typically 20 to 30% too narrow, by our tests."], "caution": "Some of these results are doubtful; see the notes after them.", "values": {"filled_shells": {"In 5s": {"electrons_per_atom": 0.6, "centre_eV": -4.54, "lower_mark_eV": -9.0, "upper_mark_eV": -2.2}, "In 5p": {"electrons_per_atom": 0.7, "centre_eV": -2.67, "lower_mark_eV": -4.0, "upper_mark_eV": -1.1}, "Hf 5d": {"electrons_per_atom": 1.7, "centre_eV": -2.71, "lower_mark_eV": -4.7, "upper_mark_eV": -1.1}, "O 2p": {"electrons_per_atom": 5.0, "centre_eV": -1.59, "lower_mark_eV": -3.8, "upper_mark_eV": -0.2}}, "shares_within_0.3_eV_of_the_valence_band_top_percent": {"O 2p": 94, "Ca 3d": 1, "In 5p": 1, "Hf 5d": 1, "the rest": 4}, "shares_within_0.3_eV_of_the_conduction_band_bottom_percent": {"In 5s": 35, "O 2p": 15, "In 5p": 2, "the rest": 47}, "shares_of_the_highest_filled_state_percent": {"O 2p": 95, "Ca 3d": 1, "Hf 5d": 1, "the rest": 3}, "shares_of_the_lowest_empty_state_percent": {"In 5s": 35, "O 2p": 13, "In 5p": 1, "the rest": 52}}, "structure": {"cell": {"a": 5.548, "c": 14.742}, "sites": [["Ca", "3a", 0, 0, 0], ["In", "3a", 0, 0, 0.2171], ["In", "3a", 0, 0, 0.7197], ["Hf", "3a", 0, 0, 0.5096], ["O", "9b", 0.0146, 0.3564, 0.7832], ["O", "9b", 0.0657, 0.6916, 0.2761]], "relaxed_in": "r²SCAN", "starting_structure": "a calculated one from the Alexandria database"}, "ground_state": {"method": "r²SCAN", "program": "our DFT code", "energy_above_hull_meV_per_atom": 67, "magnetic_order": "none"}, "notes_on_the_results": {"notes": ["The rest of the states lies in shells that aren't named, such as most elements' outer s, or in no orbital, as between the atoms. At the conduction-band bottom it is so large that the named shells are a poor description. Most metals' empty p shells aren't projected on, so their neighbours' counts and shares take in part of that weight."]}, "run_times": {"this_property": ["Our DFT code, r²SCAN single point with density of states, 2 runs (10 atoms, 6×6×6 k-mesh, 12×12×12 k-mesh for the density of states): 27 to 28 s each on 16 vCPUs (AMD EPYC).", "Of these, the runs added for the analysis of the shells (methods run: r²SCAN) used 7.5 vCPU-minutes.", "Of these, the runs added for the analysis of the band edges (methods run: r²SCAN) used 7.2 vCPU-minutes.", "A calculation may also rest on runs that weren't added for it."]}}